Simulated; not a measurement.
{"material": "amorphous SiO₂/largely crystalline HfO₂ with an oxide layer of 75% Sc and 25% P", "family": "dipole layers between amorphous silica and largely crystalline hafnia", "design": {"dopant": "P", "codopant": "Sc", "share": 75}, "added_cations_1e14_per_cm2": {"P": 1.81, "Sc": 5.44}, "method": "Learned potentials made this structure. NEP89 quenched the two films, and PET-MAD relaxed them, and then, with every mass set to 25 u, melted the middle of the stack at 5000 K, held it at 3200 K for 4.5 ps, cooled it to 1400 K in 9 ps and then to 100 K, and relaxed it. r²SCAN at 500 eV (PAW, Γ point, dipole correction) then relaxed it for up to 12 steps, towards 0.12 eV/Å. Atoms tagged 0 stayed where the potentials put them, and those tagged 2 moved as one body. The undoped stacks' and crystalline oxides' values were calculated beforehand in the DFT code, with the same PAW files. A threshold shift is the vacuum step of a blank, which is the same stack with a layer of HfO₂, less this stack's. In trials with P alone, no chain of bonds joined the silica to the hafnia in 3 of 16 cells. The shift of such a cell is that of two separate faces with the oxide between them, and not of a bonded gate stack.", "check_against_measurements": "This method missed its check: for six elements, differences between mean shifts were 0.32 V off, where 0.25 was allowed and predicting no change gives 0.44. That supports a large change's direction, and not its size. The other quantities are unchecked. No measured shift was compared for P. Measured with Sc alone, in other stacks: −0.05 V for a whole film of its oxide, with fixed charge taken out (Adachi et al., ECS Transactions 11(4), 157, 2007).", "limits": "There is no silicon channel, gate metal or fixed charge, and the layer was put at the interface by hand. The potentials have no explicit long-range electrostatics. PET-MAD's energies favour large dipoles more than r²SCAN's do, so it probably exaggerates differences between layers. The slab's free faces can set its gap. The melt's height is fixed by an assumed volume for each oxide, which the added thickness mostly repeats.", "note": "This is one small glass. Its step scatters from glass to glass by 0.6 to 1.2 V, depending on the layer, so only the mean of many is a prediction. A state's shares are as the DFT code divides it among the atoms, and another division would give other shares.", "zero_of_the_shifts": "The blank only adds HfO₂ to HfO₂, which should shift nothing, yet its vacuum step lies 0.26 ± 0.05 V from that of the stack with no layer, for an unknown cause. So the zero of these shifts is unsure by about that much, and those from the blank were mostly more negative than the measured ones. This layer's mean shift is negative from the blank and positive from the stack with no layer, so the calculation doesn't show which way it moves a threshold.", "threshold_shift_of_all_cells_V": {"mean": -0.219, "standard_error": 0.077, "cells": 128, "mean_from_the_stack_with_no_layer": 0.046}, "r2SCAN": {"vacuum_step_hafnia_less_silica_eV": -0.98, "slab_gap_eV": 3.706, "highest_filled_state_shares": {"O": 0.95, "Si": 0.0, "Hf": 0.05, "Sc": 0.0, "P": 0.0}, "lowest_empty_state_shares": {"O": 0.19, "Si": 0.01, "Hf": 0.01, "Sc": 0.79, "P": 0.01}, "threshold_shift_V": -0.358, "largest_force_left_eV_per_angstrom": 0.085, "dopants": {"P": {"effective_coordination_number": 3.98, "oxygen_bond_angstrom": 1.533, "share_of_its_oxygens_on_Si": 0.12, "share_of_its_oxygens_on_Hf": 0.5}, "Sc": {"effective_coordination_number": 4.28, "oxygen_bond_angstrom": 2.056, "share_of_its_oxygens_on_Si": 0.39, "share_of_its_oxygens_on_Hf": 0.52}}, "Si_O_Si_bridges": 42, "oxygens_on_one_Si": 13, "O_O_bonds": 0}, "structure_from_the_learned_potentials": {"cell_angstrom": [10.5, 10.5, 30.0], "elements": "O Si O O O O Si O O O Si O O O Si O O Si O Si O Si O O O Si O Si Si O Si Si O O O O Si O O O O O Si O O O O O Si Si Si Si O O O O O O O O Si O O Si Si Si O O Si O Si O Hf O O O Hf Hf Hf O O O Hf Hf O O O Hf Hf O O Hf O O O O Hf O O Hf Hf Hf O O O O O O Hf O Hf O O O O O Hf O Hf Hf O Hf O Hf O O O O O O Hf O Hf O O O O O Hf Hf O O O O O Sc P Sc O O Sc P O O O O Sc O Sc O O O O O Sc O", "tags": "1010111101100101101110101000101111011100001000010010101001000001011011002222222111221221121211111221122211222111212121212121212122112212121112111111111111111111111111", "positions_angstrom": [[7.422, 4.59, 12.436], [9.276, 6.598, 9.184], [1.53, 10.386, 10.974], [2.996, 5.014, 5.467], [7.885, 2.444, 11.233], [4.079, 4.871, 12.689], [0.13, 5.962, 14.042], [0.094, 7.186, 15.071], [1.563, 6.036, 7.198], [8.477, 6.339, 10.57], [0.22, 0.661, 11.597], [9.256, 2.443, 7.752], [2.486, 1.594, 9.192], [4.007, 0.957, 11.343], [8.118, 1.306, 7.641], [9.324, 0.309, 10.76], [3.332, 6.666, 11.32], [5.619, 5.34, 8.738], [5.802, 2.284, 12.877], [2.907, 0.409, 10.247], [8.361, 2.52, 13.831], [3.418, 9.474, 7.721], [4.113, 8.148, 18.625], [8.483, 7.932, 8.666], [5.122, 10.189, 13.404], [4.455, 5.193, 6.17], [5.246, 6.572, 5.808], [1.819, 4.564, 6.535], [5.368, 0.725, 12.228], [4.248, 5.209, 7.828], [3.131, 8.38, 17.301], [0.641, 3.642, 10.647], [1.571, 5.915, 13.27], [9.874, 4.387, 11.299], [0.328, 7.123, 9.131], [5.839, 7.139, 12.176], [4.899, 0.461, 16.898], [1.982, 4.383, 11.128], [0.644, 3.569, 9.039], [4.739, 2.2, 7.884], [10.146, 8.079, 6.756], [4.772, 8.794, 7.145], [8.731, 5.395, 11.845], [6.522, 4.073, 8.219], [7.016, 1.912, 6.607], [3.622, 9.763, 9.324], [6.17, 6.789, 8.266], [6.631, 0.204, 11.331], [5.922, 2.996, 7.128], [5.887, 7.631, 6.893], [7.839, 0.984, 10.566], [8.675, 8.676, 7.24], [0.046, 0.63, 13.193], [8.685, 10.321, 7.289], [0.612, 2.224, 11.365], [0.257, 4.085, 6.432], [2.465, 3.141, 7.056], [9.408, 6.275, 13.006], [2.119, 8.528, 7.574], [7.323, 1.287, 9.055], [10.026, 3.853, 7.885], [3.101, 0.407, 6.988], [5.366, 3.873, 5.868], [4.848, 6.058, 11.622], [0.922, 7.451, 7.637], [7.372, 2.96, 12.668], [5.187, 6.064, 17.245], [9.201, 5.213, 8.285], [2.588, 5.468, 12.132], [5.391, 5.257, 10.322], [3.167, 1.871, 7.736], [7.318, 8.254, 6.402], [9.733, 2.43, 23.003], [8.378, 9.434, 24.464], [3.128, 5.93, 24.474], [8.378, 5.929, 24.465], [9.746, 5.929, 22.996], [7.077, 4.177, 24.103], [9.746, 9.431, 22.995], [7.114, 3.9, 16.833], [3.244, 7.163, 16.162], [9.617, 9.414, 20.91], [1.831, 7.68, 24.104], [7.083, 7.68, 24.095], [4.274, 9.436, 20.922], [8.32, 0.694, 22.513], [5.928, 2.432, 24.532], [3.329, 0.586, 20.322], [2.973, 7.704, 20.356], [3.07, 4.172, 22.522], [9.286, 5.902, 20.814], [1.823, 0.682, 24.111], [1.438, 6.507, 20.613], [7.243, 7.982, 17.05], [8.45, 6.016, 16.043], [8.875, 5.066, 18.446], [0.581, 9.277, 18.377], [0.676, 2.43, 24.533], [5.599, 4.178, 22.719], [6.092, 2.716, 17.922], [4.37, 4.203, 20.126], [4.494, 5.93, 23.001], [0.35, 4.178, 22.72], [5.938, 5.935, 24.523], [2.36, 4.211, 19.593], [9.194, 2.382, 20.987], [3.082, 7.682, 22.519], [5.598, 0.684, 22.719], [4.482, 2.431, 23.01], [4.397, 2.338, 20.853], [8.579, 0.575, 20.374], [4.282, 6.085, 20.796], [5.939, 9.429, 24.525], [0.064, 3.784, 19.574], [5.609, 7.682, 22.707], [0.884, 4.898, 17.232], [7.076, 0.683, 24.102], [7.803, 1.89, 18.841], [4.493, 9.432, 23.003], [8.824, 8.005, 15.649], [3.119, 2.433, 24.492], [8.44, 7.789, 20.381], [8.32, 4.171, 22.514], [8.478, 4.074, 20.258], [0.686, 5.934, 24.527], [9.668, 2.232, 16.206], [3.127, 9.433, 24.475], [9.581, 9.62, 16.671], [0.35, 0.684, 22.72], [3.069, 0.694, 22.524], [7.19, 5.954, 17.601], [4.53, 0.721, 18.504], [1.825, 4.177, 24.11], [8.37, 2.432, 24.482], [2.042, 9.561, 17.059], [0.36, 7.681, 22.71], [6.478, 4.055, 19.619], [8.333, 7.682, 22.51], [8.702, 0.845, 17.193], [0.471, 5.941, 19.023], [7.302, 9.585, 19.79], [0.686, 9.427, 24.526], [9.802, 7.679, 18.821], [1.846, 7.465, 18.31], [1.639, 1.926, 20.525], [10.303, 2.316, 14.223], [1.391, 2.992, 19.484], [5.947, 8.379, 13.696], [5.316, 6.77, 14.83], [9.9, 0.454, 18.795], [6.053, 8.745, 18.45], [4.45, 6.212, 15.916], [4.329, 3.65, 18.179], [1.61, 2.346, 18.104], [6.597, 0.595, 16.986], [4.619, 1.863, 16.097], [4.057, 3.114, 14.382], [7.774, 8.647, 14.208], [2.45, 3.677, 16.841], [2.276, 2.851, 14.923], [3.889, 4.804, 15.58], [1.908, 9.633, 19.885], [6.887, 7.018, 19.384], [4.553, 9.41, 16.587], [9.51, 4.339, 16.502], [10.367, 4.441, 14.618]]}, "structure_after_r2SCAN": {"cell_angstrom": [10.5, 10.5, 30.0], "elements": "O Si O O O O Si O O O Si O O O Si O O Si O Si O Si O O O Si O Si Si O Si Si O O O O Si O O O O O Si O O O O O Si Si Si Si O O O O O O O O Si O O Si Si Si O O Si O Si O Hf O O O Hf Hf Hf O O O Hf Hf O O O Hf Hf O O Hf O O O O Hf O O Hf Hf Hf O O O O O O Hf O Hf O O O O O Hf O Hf Hf O Hf O Hf O O O O O O Hf O Hf O O O O O Hf Hf O O O O O Sc P Sc O O Sc P O O O O Sc O Sc O O O O O Sc O", "tags": "1010111101100101101110101000101111011100001000010010101001000001011011002222222111221221121211111221122211222111212121212121212122112212121112111111111111111111111111", "positions_angstrom": [[7.506, 4.672, 12.476], [9.276, 6.598, 9.184], [1.586, 10.441, 11.001], [2.996, 5.014, 5.467], [7.89, 2.567, 11.148], [4.152, 4.974, 12.628], [0.243, 6.091, 13.961], [0.243, 7.319, 14.985], [1.563, 6.036, 7.198], [8.479, 6.353, 10.559], [0.292, 0.734, 11.619], [9.256, 2.443, 7.752], [2.486, 1.594, 9.192], [4.085, 1.008, 11.295], [8.118, 1.306, 7.641], [9.398, 0.447, 10.756], [3.433, 6.751, 11.223], [5.619, 5.34, 8.738], [5.866, 2.377, 12.838], [2.952, 0.431, 10.248], [8.48, 2.548, 13.728], [3.418, 9.474, 7.721], [4.208, 8.331, 18.475], [8.483, 7.932, 8.666], [5.172, 10.294, 13.396], [4.455, 5.193, 6.17], [5.246, 6.572, 5.808], [1.819, 4.564, 6.535], [5.429, 0.815, 12.214], [4.248, 5.209, 7.828], [3.219, 8.555, 17.153], [0.7, 3.704, 10.648], [1.667, 6.045, 13.164], [9.946, 4.456, 11.313], [0.328, 7.123, 9.131], [5.945, 7.231, 12.064], [5.007, 0.631, 16.749], [2.058, 4.471, 11.047], [0.644, 3.569, 9.039], [4.739, 2.2, 7.884], [10.146, 8.079, 6.756], [4.772, 8.794, 7.145], [8.801, 5.467, 11.856], [6.522, 4.073, 8.219], [7.016, 1.912, 6.607], [3.622, 9.763, 9.324], [6.17, 6.789, 8.266], [6.725, 0.278, 11.375], [5.922, 2.996, 7.128], [5.887, 7.631, 6.893], [7.893, 1.068, 10.563], [8.675, 8.676, 7.24], [0.133, 0.674, 13.209], [8.685, 10.321, 7.289], [0.705, 2.312, 11.436], [0.257, 4.085, 6.432], [2.465, 3.141, 7.056], [9.499, 6.41, 12.948], [2.119, 8.528, 7.574], [7.323, 1.287, 9.055], [10.026, 3.853, 7.885], [3.101, 0.407, 6.988], [5.366, 3.873, 5.868], [4.938, 6.141, 11.57], [0.922, 7.451, 7.637], [7.449, 3.036, 12.627], [5.296, 6.271, 17.102], [9.201, 5.213, 8.285], [2.671, 5.569, 12.037], [5.448, 5.25, 10.32], [3.167, 1.871, 7.736], [7.318, 8.254, 6.402], [9.842, 2.614, 22.847], [8.487, 9.617, 24.308], [3.237, 6.113, 24.318], [8.487, 6.113, 24.309], [9.855, 6.112, 22.84], [7.186, 4.361, 23.947], [9.855, 9.615, 22.839], [7.188, 4.077, 16.681], [3.34, 7.34, 16.01], [9.711, 9.595, 20.753], [1.94, 7.863, 23.948], [7.192, 7.864, 23.939], [4.385, 9.63, 20.764], [8.429, 0.877, 22.357], [6.037, 2.616, 24.376], [3.427, 0.77, 20.173], [3.086, 7.891, 20.209], [3.179, 4.356, 22.366], [9.395, 6.083, 20.653], [1.932, 0.865, 23.955], [1.55, 6.69, 20.457], [7.366, 8.148, 16.874], [8.58, 6.164, 15.891], [8.976, 5.222, 18.291], [0.675, 9.457, 18.228], [0.785, 2.614, 24.377], [5.708, 4.361, 22.563], [6.178, 2.892, 17.782], [4.481, 4.387, 19.99], [4.603, 6.114, 22.845], [0.459, 4.361, 22.564], [6.047, 6.119, 24.367], [2.469, 4.401, 19.464], [9.305, 2.56, 20.829], [3.191, 7.866, 22.363], [5.707, 0.868, 22.563], [4.591, 2.615, 22.854], [4.516, 2.515, 20.698], [8.666, 0.756, 20.218], [4.395, 6.276, 20.64], [6.048, 9.612, 24.369], [0.175, 3.964, 19.43], [5.718, 7.865, 22.551], [1.003, 5.055, 17.096], [7.186, 0.866, 23.946], [7.896, 2.062, 18.692], [4.602, 9.615, 22.847], [8.957, 8.158, 15.503], [3.228, 2.616, 24.336], [8.549, 7.969, 20.224], [8.43, 4.355, 22.358], [8.585, 4.246, 20.104], [0.796, 6.117, 24.371], [9.781, 2.383, 16.101], [3.236, 9.617, 24.319], [9.695, 9.784, 16.527], [0.459, 0.868, 22.564], [3.178, 0.877, 22.368], [7.304, 6.124, 17.435], [4.625, 0.924, 18.345], [1.934, 4.361, 23.954], [8.479, 2.616, 24.326], [2.13, 9.74, 16.908], [0.47, 7.864, 22.554], [6.583, 4.223, 19.474], [8.442, 7.866, 22.354], [8.794, 0.994, 17.057], [0.585, 6.115, 18.879], [7.414, 9.758, 19.603], [0.795, 9.611, 24.37], [9.908, 7.85, 18.666], [1.948, 7.646, 18.144], [1.742, 2.126, 20.41], [10.444, 2.425, 14.141], [1.506, 3.181, 19.357], [6.08, 8.51, 13.565], [5.407, 6.919, 14.678], [9.992, 0.625, 18.649], [6.166, 8.9, 18.286], [4.545, 6.391, 15.782], [4.427, 3.848, 18.036], [1.736, 2.515, 17.989], [6.697, 0.744, 16.837], [4.744, 2.046, 15.956], [4.167, 3.278, 14.272], [7.906, 8.8, 14.062], [2.57, 3.849, 16.72], [2.385, 3.004, 14.801], [3.989, 4.979, 15.461], [2.011, 9.819, 19.739], [7.004, 7.193, 19.211], [4.643, 9.586, 16.442], [9.613, 4.476, 16.388], [10.476, 4.563, 14.508]]}, "run_times": ["melt and quench of 2 cells with the learned potential PET-MAD, 64 runs (166 atoms): 2,189 to 5,757 s each on 4 vCPUs (AMD EPYC, Intel Xeon).", "r²SCAN relaxation, 128 runs (166 atoms): 149 to 872 s each on 16 vCPUs (AMD EPYC, Intel Xeon).", "HSE06 single point, 4 runs (166 atoms): 520 to 951 s each on 16 vCPUs (AMD EPYC, Intel Xeon)."]}